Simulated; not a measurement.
{"formula": "Mg3Ni2Al", "space_group": "Fd-3m", "property": "electric field gradients and quadrupole couplings", "method": {"name": "r²SCAN", "program": "our DFT code", "known_error": "In our tests on 74 crystals, 83 quadrupole couplings of various elements lay typically 10% from the measured ones, and within 25% four times in five, though small ones can be far off."}, "notes": ["The gradients are for atoms at rest. Vzz is the tensor's principal value of largest size. A coupling is the size of eQVzz/h, for the isotope's tabulated quadrupole moment Q (Stone, IAEA, INDC(NDS)-0833, 2021).", "The gradient at Ni is less sure than the known error says. In our repeats of gradients over 0.3 × 10²¹ V/m² that passed our other checks, our DFT code's and VASP's sizes differed by over a quarter at 17 of 48 sites of Ni and 12 of 44 of Ir, against 4% of all others."], "caution": "Some of these results are doubtful; see the notes after them.", "structure": {"origin_choice": 2, "cell": {"a": 11.43}, "sites": [["Mg", "48f", 0.43, 0.125, 0.125], ["Ni", "32e", 0.2051, 0.2051, 0.2051], ["Al", "16c", 0, 0, 0]], "relaxed_in": "r²SCAN", "starting_structure": "a guess, made by putting other elements into another crystal's structure, and relaxing or resizing it with learned potentials"}, "values": {"sites": {"Mg": {"Vzz_1e21_V_per_m2": -1.39, "asymmetry": 0.58, "isotope": "25Mg", "quadrupole_coupling_size_MHz": 6.68, "highest_NQR_line_MHz": 1.9}, "Ni": {"Vzz_1e21_V_per_m2": -2.53, "asymmetry": 0.0, "isotope": "61Ni", "quadrupole_coupling_size_MHz": 9.9, "highest_NQR_line_MHz": 4.95}, "Al": {"Vzz_1e21_V_per_m2": -2.37, "asymmetry": 0.0, "Vzz_axis": "along ⟨111⟩", "isotope": "27Al", "quadrupole_coupling_size_MHz": 8.41, "highest_NQR_line_MHz": 2.52}}}, "ground_state": {"method": "r²SCAN", "program": "our DFT code", "energy_above_hull_meV_per_atom": 0, "magnetic_order": "none"}, "notes_on_the_results": {"notes": ["Among the atoms of Al, Vzz lies along 4 different directions.", "By Löwdin's projections, Al's p orbital along the axis of Vzz holds 0.96 electrons, and the two across it 1.06 each on average. These counts move charge from anions to cations, so they compare only between sites with like neighbours, and to about 0.03 electron. In our tests an imbalance of under 0.2 electron followed the gradient poorly.", "At Mg and Ni, a coarser mesh of k-points may change the gradient by up to a quarter, or by 0.04 × 10²¹ V/m² where it is small."]}, "run_times": {"this_property": ["Our DFT code, r²SCAN single point with electric field gradients (24 atoms, 8×8×8 k-mesh): 11 s on 16 vCPUs (AMD EPYC).", "Our DFT code, r²SCAN single point with electric field gradients (24 atoms, 6×6×6 k-mesh): 42 s on 4 vCPUs (Intel Xeon).", "Our DFT code, r²SCAN single point (24 atoms, 6×6×6 k-mesh): 28 s on 4 vCPUs (Intel Xeon).", "Together these used 7.6 vCPU-minutes."]}}